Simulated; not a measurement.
{"formula": "Mg3Co2O7", "space_group": "Cmc2_1", "property": "band gap", "method": {"name": "HSE06, without phonons or spin–orbit coupling", "program": "dft", "known_error": "In our tests on 44 magnetic insulators of 3d metals, HSE06 missed the measured gap, mostly an edge of absorption, by 0.7 eV on average, and was usually too wide."}, "notes": ["The least direct gap is taken within one spin.", "HSE06's band edges were sought on its k-mesh, at points where the ground state's bands lie at or near their edges, and where its own levels pointed to a narrower gap. So a place that symmetry doesn't fix is usually taken from those bands, and is only rough.", "Coordinates of k are in the reciprocal axes of the conventional cell.", "The remaining notes are on the crystal's structure and ground state.", "r²SCAN+U can choose the wrong magnetic order, or give one to a crystal that really has none."], "caution": "The crystal's structure or ground state is in some doubt; see the notes after the results.", "values": {"band_gap_eV": 1.6, "gap_type": "between opposite spins", "valence_top_at": "near k = (0.83, 0.17, 0)", "conduction_bottom_at": "zone-boundary point k = (1, 0, 0)", "least_direct_gap_eV": 1.67, "least_direct_gap_at": "zone-boundary point k = (1, 0, 0)", "sizes_of_the_largest_moments_within_atomic_spheres_μB": {"Co": 1.02}}, "structure": {"cell": {"a": 17.242, "b": 4.915, "c": 5.189}, "sites": [["Mg", "4a", 0, 0.228, 0], ["Mg", "8b", 0.192, 0.2446, 0.1552], ["Co", "8b", 0.1022, 0.2508, 0.5742], ["O", "4a", 0, 0.3818, 0.6287], ["O", "8b", 0.076, 0.0601, 0.2602], ["O", "8b", 0.1331, 0.4447, 0.8756], ["O", "8b", 0.2031, 0.1366, 0.5321]], "relaxed_in": "r²SCAN+U (U = 2.3 eV on Co)", "starting_structure": "a calculated one from the Materials Project"}, "ground_state": {"method": "r²SCAN+U", "program": "dft", "energy_above_hull_meV_per_atom": 137, "band_gap_eV": 0.65, "magnetic_order": "ferromagnetic", "kind_of_order_is_decided_in_this_method": false}, "notes_on_the_results": {"notes": ["The valence top is in the minority spin, and the conduction bottom in the other.", "At their nearest, the two edges' k-points lie 0.22 Å⁻¹ apart.", "The remaining notes are on the crystal's structure and ground state.", "The crystal's relaxation began in space group Cc with 24 atoms in the primitive cell, and ended within 0.03 Å of the higher symmetry of space group Cmc2_1.", "The magnetic order is undecided, since the lowest states are too close to rank with confidence."]}, "run_times": {"this_property": ["HSE06 single point with band energies (24 atoms, 36 k-points, bands at 1 k-point, spin-polarised): 5.9 min on 16 vCPUs (AMD EPYC)."]}}